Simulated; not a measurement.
{"formula": "La3RuPt", "space_group": "P2_1/c", "property": "relaxed structure and formation energy", "method": {"name": "r²SCAN", "program": "our DFT code", "known_error": "On alloys and other crystals with few anions or none in our tests, it missed measured formation enthalpies by 0.05 eV per atom and volumes by 1.5% on average. Its competing phases and elements may have used any of our builds. Put on one zero, their energies agreed within 0.13 meV per atom in nine of ten, but about one magnetic run in fifty ended in another state."}, "notes": ["A learned potential took the relaxation's first steps, and DFT finished it. No distortion of lower symmetry was looked for, except any that an order of spins or orbitals brings, so the crystal may be unstable against one.", "The values with spin–orbit coupling rest on a further run, with no atom moved. All the others leave it out. In our tests on six compounds, our DFT code and VASP differed by 0.01 eV per atom on average in the coupling's effect on the formation energy.", "The hull is built from a list of measured and predicted phases of these elements, in the same method. Most of those were relaxed by a learned potential and then loosely by DFT, which in a few left the potential's cell as it was.", "In our tests the cohesive energies of 22 transition metals missed by 0.4 eV per atom on average, and a compound carries its elements' errors in proportion.", "The states at the Fermi level are averaged over about 0.1 eV.", "A label such as La1 counts that element's sites, in the structure's order.", "The formation energy is relative to double hcp La, hcp Ru and fcc Pt."], "values": {"formation_energy_eV_per_atom": -0.671, "energy_above_hull_meV_per_atom": 30, "cohesive_energy_eV_per_atom": 5.42, "band_gap_eV": 0.0, "states_at_fermi_level_per_eV_per_atom": 0.83, "unenhanced_sommerfeld_coefficient_mJ_per_K2_per_mol_of_atoms": 1.96, "density_g_per_cm3": 8.38, "volume_Å3_per_atom": 28.26, "magnetic_order": "none", "formation_energy_with_spin_orbit_eV_per_atom": -0.656, "band_gap_with_spin_orbit_eV": 0.0, "states_at_fermi_level_with_spin_orbit_per_eV_per_atom": 0.78, "dimensions_of_bonding": 3, "is_polar": false, "nearest_neighbours_Å": {"La–Ru": 2.68, "La–Pt": 2.99}, "neighbours": {"La1": "4 Ru at 2.80 to 3.13 Å, 1 Pt at 3.06 Å and 9 La at 3.69 to 3.92 Å", "La2": "2 Ru at 2.82 and 3.43 Å, 3 Pt (1 at 2.99, 1 at 3.04 and 1 at 3.10 Å) and 6 La at 3.67 to 3.94 Å", "La3": "1 Ru at 2.68 Å, 3 Pt (1 at 3.08, 1 at 3.09 and 1 at 3.18 Å) and 6 La at 3.67 to 3.94 Å", "Ru": "7 La at 2.68 to 3.43 Å and 1 Ru at 3.03 Å", "Pt": "7 La at 2.99 to 3.18 Å and 1 Pt at 3.17 Å"}, "lowest_mixture_of_other_formulas": [{"formula": "La2Ru", "space_group": "Pnma", "share_of_atoms": 0.6, "formation_energy_eV_per_atom": -0.319, "structure_is_from": "OQMD"}, {"formula": "LaPt", "space_group": "Cmcm", "share_of_atoms": 0.4, "formation_energy_eV_per_atom": -1.273, "structure_is_from": "the Materials Project"}], "energy_above_that_mixture_meV_per_atom": 30}, "structure": {"cell": {"a": 8.813, "b": 7.611, "c": 8.776, "beta": 106.27}, "sites": [["La", "4e", 0.0401, 0.0081, 0.2234], ["La", "4e", 0.2872, 0.6665, 0.1043], ["La", "4e", 0.3412, 0.2017, 0.0221], ["Ru", "4e", 0.0455, 0.1922, 0.5008], ["Pt", "4e", 0.4002, 0.5288, 0.8213]], "relaxed_in": "r²SCAN", "before_relaxation": {"source": "a calculated one from the Alexandria database", "space_group": "P2_1/c", "cell": {"a": 8.877, "b": 7.594, "c": 8.67, "beta": 106.24}, "sites": [["La", "4e", 0.041, 0.0102, 0.2196], ["La", "4e", 0.2834, 0.6607, 0.1028], ["La", "4e", 0.3467, 0.1955, 0.0118], ["Ru", "4e", 0.052, 0.1921, 0.5126], ["Pt", "4e", 0.403, 0.5321, 0.8163]]}}, "notes_on_the_results": {"notes": ["Another structure of this formula, one built by analogy with a form of La₃RuAg, in space group Pnma, lies 19 meV per atom below the crystal. That structure has a formation energy of −0.689 eV per atom and 26.9 Å³ per atom, and is listed with 20 atoms in its primitive cell. On its own mesh of k-points, that structure's gap is zero in r²SCAN.", "No lower state came from starting with parallel or opposed spins."]}, "run_times": {"relaxation_and_ground_state": ["The learned potential PET-MAD, first guess at the structure, which DFT may not use (20 atoms): 12 s on 4 vCPUs (Intel Xeon).", "Our DFT code, r²SCAN single point, 20 runs (20 atoms): from 27 s (64 k-points, light settings) to 14 min (64 k-points, spin-polarised, light settings) on 4 vCPUs, summing to 64 min.", "Our DFT code, r²SCAN single point, 3 runs (20 atoms): from 27 s (64 k-points, spin-polarised, light settings) to 34 s (168 k-points) on 16 vCPUs (AMD EPYC), summing to 89 s.", "Our DFT code, r²SCAN relaxation (20 atoms, 80 k-points, 9 steps): 6.4 min on 4 vCPUs (Intel Xeon Platinum 8259CL).", "Our DFT code, r²SCAN single point with band energies (20 atoms, 90 k-points, bands at 160 k-points): 3.0 min on 4 vCPUs (AMD EPYC 9R45).", "Our DFT code, r²SCAN single point with density of states (20 atoms, 36 k-points, 288-point k-mesh for the density of states): 72 s on 4 vCPUs (AMD EPYC 9R45).", "Our DFT code, r²SCAN+SOC single point with density of states (20 atoms, 36 k-points, 288-point k-mesh for the density of states): 7 s on one H100 GPU.", "Together these used 5.4 vCPU-hours and 7 s of an H100."]}}